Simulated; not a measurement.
{"formula": "SrPdP", "space_group": "P6_3/mmc", "property": "surface energy and work function", "of": {"face": "(1 0 -1 0)", "termination": "P (out of PdP), with Pd (out of PdP) at 1.19 Å and 2 Sr at 2.39 Å beneath it as cut"}, "method": {"name": "r²SCAN on a slab", "program": "dft", "known_error": "In our r²SCAN tests, work functions were 0.2 eV too low on average and up to 0.7 (37 faces of 16 crystals), and five elements' mean surface energies within 21% of measurement; compounds' are untested."}, "notes": ["Those differ slightly, which adds to the error of any difference between the runs, and can by itself fail a check.", "The surface stress is rough: in our test on one face of a metal, it went from 0.8 to 1.9 N/m with the mesh and the thickness.", "The cut isn't flat, but goes round some atoms.", "The cut breaks 21.7 Sr–P (3.27 Å), 10.8 Sr–Pd (3.27 Å) and 5.4 Pd–P (2.39 Å) bonds per nm², for the two new faces together.", "The slab is bare and stoichiometric. A learned potential (PET-OMat) chose its cut and starting positions, from which r²SCAN relaxed it. A reconstruction may have been missed, and no other thickness was tried."], "values": {"surface_energy_J_per_m2": 1.24, "work_function_eV": 4.77, "tensile_surface_stress_averaged_over_directions_N_per_m": 0.0, "outer_atoms_move_out_from_slab_middle_A": {"P": -0.22}}, "structure": {"cell": {"a": 4.135, "c": 8.932}, "sites": [["Sr", "2a", 0, 0, 0], ["Pd", "2c", "1/3", "2/3", 0.25], ["P", "2d", "1/3", "2/3", 0.75]], "relaxed_in": "r²SCAN", "starting_structure": "a calculated one from the Materials Cloud three-dimensional crystals database, as copied in the data set Massive Atomic Diversity", "slab": {"atoms": 24, "thickness_A": 14.3, "surface_cell": {"a": 4.14, "b": 8.93, "gamma": 90.0}}}, "ground_state": {"method": "r²SCAN", "program": "dft", "energy_above_hull_meV_per_atom": 0, "magnetic_order": "none"}, "notes_on_the_results": {"notes": ["Another cut of this face gives 1.26 J/m²."]}, "run_times": {"this_property": ["The learned potential PET-OMat, first guess at the structure, which DFT may not use (6 atoms): 8 s on 4 vCPUs (AMD EPYC).", "The learned potential PET-OMat, screening and relaxations of candidate slabs, 3 runs (at most 112 atoms): from 23 s (1 face) to 3.6 min (13 faces) on 16 vCPUs (AMD EPYC), summing to 4.6 min.", "r²SCAN relaxation in a fixed cell, 4 runs (cell with vacuum, 5 steps): from 28 s to 55 s (both of those: 24 atoms, 45 k-points) on 16 vCPUs (AMD EPYC), summing to 2.6 min.", "r²SCAN single point, 4 runs: from 31 s (12 atoms, 896 k-points) to 65 s (24 atoms, 98 k-points, cell with vacuum) on 16 vCPUs (AMD EPYC), summing to 3.0 min.", "r²SCAN single point, 2 runs (6 atoms): 52 s (1,862 k-points) and 73 s (1,680 k-points) on 4 vCPUs (AMD EPYC).", "r²SCAN single point (24 atoms, 112 k-points, cell with vacuum): 58 s on 16 vCPUs (AMD EPYC).", "Together these used 3.1 vCPU-hours.", "These runs were for 4 cuts of its faces together."]}}